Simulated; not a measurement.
{"formula": "Mg2SnO4", "space_group": "Imma", "property": "shifts of the vibrations at Γ with pressure", "method": {"name": "harmonic modes at Γ, from force constants by perturbation theory in r²SCAN, in cells with 2% less and more volume, with the shape and atoms relaxed", "program": "The DFT code, with our own scripts for the modes and their slopes", "known_error": "In our tests on 14 insulators without moments, half of 62 measured slopes, all under 10 cm⁻¹ per GPa, were met within 0.4, and nine in ten within 1.1."}, "notes": ["A Grüneisen parameter is −d ln ν/d ln V, and a slope is that times the frequency over the bulk modulus, both at zero pressure and 0 K.", "In our tests, two codes' Grüneisen parameters differed by up to 0.15 for lines above 170 cm⁻¹, and mostly by up to 0.4 for those from 90 to 150, and none under 90 was compared. For a line near 90 cm⁻¹ that pressure softens fast, they were −5.9 and −4.4.", "Polar modes are taken at their transverse frequencies.", "The values leave out spin–orbit coupling.", "The remaining notes are on the crystal's structure and ground state.", "The gap in r²SCAN is typically 20 to 30% too narrow, by our tests."], "caution": "The crystal's structure or ground state is in some doubt; see the notes after the results.", "structure": {"cell": {"a": 6.046, "b": 6.216, "c": 8.596}, "sites": [["Mg", "4c", 0.25, 0.25, 0.25], ["Mg", "4e", 0, 0.25, 0.6371], ["Sn", "4a", 0, 0, 0], ["O", "8h", 0, 0.0181, 0.2357], ["O", "8i", 0.2334, 0.25, 0.0037]], "relaxed_in": "r²SCAN", "starting_structure": "a calculated one from the Materials Project"}, "values": {"highest_mode_slope_cm-1_per_GPa": 5.1, "highest_mode_gruneisen_parameter": 1.13, "least_gruneisen_parameter_of_modes_from_50_cm-1": -0.5, "modes": [{"frequency_cm-1": 123, "symmetry": "Au", "allowed_in": "neither Raman nor infrared", "gruneisen_parameter": -0.2, "slope_cm-1_per_GPa": -0.2, "kinetic_energy_and_motion": "Sn 85%"}, {"frequency_cm-1": 130, "symmetry": "B2u", "allowed_in": "infrared", "gruneisen_parameter": -0.5, "slope_cm-1_per_GPa": -0.5, "kinetic_energy_and_motion": "Sn 76%"}, {"frequency_cm-1": 166, "symmetry": "B3u", "allowed_in": "infrared", "gruneisen_parameter": 0.0, "slope_cm-1_per_GPa": 0.0, "kinetic_energy_and_motion": "Mg 61%, O 20%, Sn 19%"}, {"frequency_cm-1": 208, "symmetry": "B2u", "allowed_in": "infrared", "gruneisen_parameter": 0.41, "slope_cm-1_per_GPa": 0.6, "kinetic_energy_and_motion": "Mg 42%, Sn 40%, O 18%"}, {"frequency_cm-1": 224, "symmetry": "B1u", "allowed_in": "infrared", "gruneisen_parameter": 0.35, "slope_cm-1_per_GPa": 0.5, "kinetic_energy_and_motion": "Sn 56%, Mg 30%"}, {"frequency_cm-1": 254, "symmetry": "B3g", "allowed_in": "Raman", "gruneisen_parameter": 0.75, "slope_cm-1_per_GPa": 1.3, "kinetic_energy_and_motion": "Mg 58%, O 42%"}, {"frequency_cm-1": 260, "symmetry": "Ag", "allowed_in": "Raman", "gruneisen_parameter": 1.05, "slope_cm-1_per_GPa": 1.9, "kinetic_energy_and_motion": "O 50%, Mg 50%"}, {"frequency_cm-1": 267, "symmetry": "B3u", "allowed_in": "infrared", "gruneisen_parameter": 0.49, "slope_cm-1_per_GPa": 0.9, "kinetic_energy_and_motion": "Mg 71%, O 29%"}, {"frequency_cm-1": 272, "symmetry": "B2g", "allowed_in": "Raman", "gruneisen_parameter": 1.31, "slope_cm-1_per_GPa": 2.4, "kinetic_energy_and_motion": "O 62%, Mg 38%"}, {"frequency_cm-1": 276, "symmetry": "B1u", "allowed_in": "infrared", "gruneisen_parameter": 0.78, "slope_cm-1_per_GPa": 1.5, "kinetic_energy_and_motion": "Mg 61%, Sn 33%"}, {"frequency_cm-1": 295, "symmetry": "Au", "allowed_in": "neither Raman nor infrared", "gruneisen_parameter": 1.1, "slope_cm-1_per_GPa": 2.2, "kinetic_energy_and_motion": "Mg 80%"}, {"frequency_cm-1": 299, "symmetry": "B1g", "allowed_in": "Raman", "gruneisen_parameter": 1.19, "slope_cm-1_per_GPa": 2.5, "kinetic_energy_and_motion": "O 100%; stretches Mg–O"}, {"frequency_cm-1": 341, "symmetry": "B2g", "allowed_in": "Raman", "gruneisen_parameter": 1.41, "slope_cm-1_per_GPa": 3.3, "kinetic_energy_and_motion": "O 57%, Mg 43%"}, {"frequency_cm-1": 374, "symmetry": "B3u", "allowed_in": "infrared", "gruneisen_parameter": 1.78, "slope_cm-1_per_GPa": 4.6, "kinetic_energy_and_motion": "O 69%, Mg 30%; stretches Mg–O"}, {"frequency_cm-1": 389, "symmetry": "Ag", "allowed_in": "Raman", "gruneisen_parameter": 1.25, "slope_cm-1_per_GPa": 3.3, "kinetic_energy_and_motion": "O 64%, Mg 36%"}, {"frequency_cm-1": 395, "symmetry": "B1u", "allowed_in": "infrared", "gruneisen_parameter": 1.34, "slope_cm-1_per_GPa": 3.6, "kinetic_energy_and_motion": "Mg 59%, Sn 24%, O 17%"}, {"frequency_cm-1": 397, "symmetry": "Au", "allowed_in": "neither Raman nor infrared", "gruneisen_parameter": 1.76, "slope_cm-1_per_GPa": 4.8, "kinetic_energy_and_motion": "O 85%; stretches Mg–O"}, {"frequency_cm-1": 398, "symmetry": "B3u", "allowed_in": "infrared", "gruneisen_parameter": 2.06, "slope_cm-1_per_GPa": 5.6, "kinetic_energy_and_motion": "Mg 65%, O 35%; stretches Mg–O"}, {"frequency_cm-1": 399, "symmetry": "B3g", "allowed_in": "Raman", "gruneisen_parameter": 1.13, "slope_cm-1_per_GPa": 3.1, "kinetic_energy_and_motion": "O 90%; stretches Sn–O"}, {"frequency_cm-1": 403, "symmetry": "B1g", "allowed_in": "Raman", "gruneisen_parameter": 1.23, "slope_cm-1_per_GPa": 3.4, "kinetic_energy_and_motion": "O 100%; stretches Sn–O"}, {"frequency_cm-1": 405, "symmetry": "B3u", "allowed_in": "infrared", "gruneisen_parameter": 1.28, "slope_cm-1_per_GPa": 3.6, "kinetic_energy_and_motion": "Mg 44%, O 37%, Sn 19%"}, {"frequency_cm-1": 406, "symmetry": "B1u", "allowed_in": "infrared", "gruneisen_parameter": 1.69, "slope_cm-1_per_GPa": 4.7, "kinetic_energy_and_motion": "O 56%, Mg 37%; stretches Mg–O"}, {"frequency_cm-1": 415, "symmetry": "B2u", "allowed_in": "infrared", "gruneisen_parameter": 1.41, "slope_cm-1_per_GPa": 4.0, "kinetic_energy_and_motion": "Mg 74%, O 23%; stretches Mg–O"}, {"frequency_cm-1": 425, "symmetry": "B2u", "allowed_in": "infrared", "gruneisen_parameter": 1.45, "slope_cm-1_per_GPa": 4.2, "kinetic_energy_and_motion": "O 55%, Mg 32%; stretches Sn–O"}, {"frequency_cm-1": 470, "symmetry": "B1u", "allowed_in": "infrared", "gruneisen_parameter": 1.12, "slope_cm-1_per_GPa": 3.6, "kinetic_energy_and_motion": "Mg 79%, Sn 15%"}, {"frequency_cm-1": 471, "symmetry": "B2u", "allowed_in": "infrared", "gruneisen_parameter": 1.45, "slope_cm-1_per_GPa": 4.7, "kinetic_energy_and_motion": "O 80%"}, {"frequency_cm-1": 475, "symmetry": "B2g", "allowed_in": "Raman", "gruneisen_parameter": 1.39, "slope_cm-1_per_GPa": 4.5, "kinetic_energy_and_motion": "O 86%; stretches Mg–O"}, {"frequency_cm-1": 486, "symmetry": "B3g", "allowed_in": "Raman", "gruneisen_parameter": 1.74, "slope_cm-1_per_GPa": 5.8, "kinetic_energy_and_motion": "O 70%, Mg 30%; stretches Mg–O"}, {"frequency_cm-1": 500, "symmetry": "B1u", "allowed_in": "infrared", "gruneisen_parameter": 1.61, "slope_cm-1_per_GPa": 5.5, "kinetic_energy_and_motion": "O 87%; stretches Mg–O"}, {"frequency_cm-1": 512, "symmetry": "Ag", "allowed_in": "Raman", "gruneisen_parameter": 1.59, "slope_cm-1_per_GPa": 5.6, "kinetic_energy_and_motion": "O 87%; stretches Mg–O and Sn–O"}, {"frequency_cm-1": 520, "symmetry": "Au", "allowed_in": "neither Raman nor infrared", "gruneisen_parameter": 1.04, "slope_cm-1_per_GPa": 3.7, "kinetic_energy_and_motion": "O 98%; stretches Sn–O"}, {"frequency_cm-1": 527, "symmetry": "B2g", "allowed_in": "Raman", "gruneisen_parameter": 1.77, "slope_cm-1_per_GPa": 6.4, "kinetic_energy_and_motion": "O 95%; stretches Mg–O"}, {"frequency_cm-1": 538, "symmetry": "B3u", "allowed_in": "infrared", "gruneisen_parameter": 1.93, "slope_cm-1_per_GPa": 7.1, "kinetic_energy_and_motion": "O 83%; stretches Mg–O and Sn–O"}, {"frequency_cm-1": 545, "symmetry": "Ag", "allowed_in": "Raman", "gruneisen_parameter": 1.18, "slope_cm-1_per_GPa": 4.4, "kinetic_energy_and_motion": "O 99%; stretches Mg–O"}, {"frequency_cm-1": 579, "symmetry": "B1u", "allowed_in": "infrared", "gruneisen_parameter": 1.27, "slope_cm-1_per_GPa": 5.0, "kinetic_energy_and_motion": "O 89%; stretches Sn–O"}, {"frequency_cm-1": 591, "symmetry": "B2u", "allowed_in": "infrared", "gruneisen_parameter": 1.24, "slope_cm-1_per_GPa": 5.0, "kinetic_energy_and_motion": "O 84%; stretches Sn–O and Mg–O"}, {"frequency_cm-1": 622, "symmetry": "B3g", "allowed_in": "Raman", "gruneisen_parameter": 1.03, "slope_cm-1_per_GPa": 4.4, "kinetic_energy_and_motion": "O 99%; stretches Sn–O"}, {"frequency_cm-1": 630, "symmetry": "B1u", "allowed_in": "infrared", "gruneisen_parameter": 1.18, "slope_cm-1_per_GPa": 5.1, "kinetic_energy_and_motion": "O 97%; stretches Sn–O and Mg–O"}, {"frequency_cm-1": 656, "symmetry": "Ag", "allowed_in": "Raman", "gruneisen_parameter": 1.13, "slope_cm-1_per_GPa": 5.1, "kinetic_energy_and_motion": "O 100%; stretches Sn–O and Mg–O"}], "bulk_modulus_GPa": 146, "percent_change_of_axes_for_1_percent_of_volume": {"a": 0.38, "b": 0.27, "c": 0.35}}, "ground_state": {"method": "r²SCAN", "program": "dft", "energy_above_hull_meV_per_atom": 10, "magnetic_order": "none"}, "notes_on_the_results": {"notes": ["A separate calculation of its harmonic spectrum, by frozen waves, found no imaginary mode at its own wavevectors.", "The remaining notes are on the crystal's structure and ground state.", "The crystal lies 10 meV per atom above another structure of this formula, one from Alexandria in space group P4_122."]}, "run_times": {"this_property": ["r²SCAN relaxation in a fixed cell, 6 runs (14 atoms, 6×6×6 k-mesh): from 7 s (2 steps) to 10 s (4 steps) on 16 vCPUs (AMD EPYC), summing to 53 s.", "r²SCAN DFPT Γ-point phonons with their ground state, 3 runs (14 atoms, 4×4×4 k-mesh): 11 to 26 s each on 16 vCPUs, summing to 49 s.", "Together these used 27 vCPU-minutes."]}}